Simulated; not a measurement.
{"formula": "Sn2S3", "space_group": "Pnma", "property": "point defect", "of": {"defect": "Br on S's site", "site": ["S", "4c", 0.2844, 0.25, 0.7122]}, "method": {"name": "HSE06 supercell at one k-point, with the atoms relaxed from where r²SCAN+rVV10 left them after a search in PBEsol, and corrected for its size, with r²SCAN+rVV10's changes of energy in a larger supercell of 120 atoms", "program": "VASP 6.6.1, with our DFT code for the band gap and the permittivities, and pydefect 0.10.1 for the correction", "known_error": "Twenty donors' levels were 0.13 eV from measured ones on average, but the eight deeper than 0.1 eV were 0.3 off and the worst 1.2; those tests had no larger supercell and no relaxation in the hybrid."}, "notes": ["Charges from +1 to −1 were calculated, in a supercell of 60 atoms whose images lie 9.7 Å apart. There, at one mean-value k-point, away from Γ, VASP relaxed 42 defect structures with PBEsol, and then, with r²SCAN+rVV10, the best at each charge that the defect held. A relaxation stops, often at its first step in the second functional, once it is predicted to gain under 4 meV more in the first or 8 meV in the second, and that gain is counted. One that runs out of steps may have up to 50 meV left. The size correction (after Kumagai and Oba) uses a static permittivity of 16 to 21 by axis. Each of three sites of S had its own search through the charges. The numbers here are for the site S3, on which the defect costs least in r²SCAN+rVV10, to within 0.05 eV, at a charge of 0.", "Only the nearest neighbours are listed, so longer bonds may be left out. An element's sites are numbered in the order in which the structure lists them."], "caution": "The crystal's structure or ground state is in some doubt; see the notes after the results.", "values": {"host_band_gap_eV": 1.33, "stable_charges": [1, -1], "further_charges_may_be_stable": true, "transition_levels": [{"charges": "+1/-1", "above_valence_band_eV": 1.0, "below_conduction_band_eV": 0.33}]}, "structure": {"cell": {"a": 8.974, "b": 3.758, "c": 14.084}, "sites": [["Sn", "4c", 0.0213, 0.25, 0.1682], ["Sn", "4c", 0.163, 0.25, 0.5517], ["S", "4c", 0.0199, 0.25, 0.3935], ["S", "4c", 0.1633, 0.25, 0.996], ["S", "4c", 0.2844, 0.25, 0.7122]], "relaxed_in": "r²SCAN+rVV10", "starting_structure": "a measured one from the Crystallography Open Database"}, "ground_state": {"method": "r²SCAN+rVV10", "program": "our DFT code", "energy_above_hull_meV_per_atom": 0, "magnetic_order": "none"}, "notes_on_the_results": {"notes": ["VASP then relaxed the perfect cell and four of the defect's structures in HSE06, on the same lattice but without dispersion forces. The perfect cell's atoms moved by up to 0.04 Å, which gained 0.09 eV, and the defect's structures were given the same moves beforehand. The valence-band top is the perfect cell's highest level, moved by r²SCAN's step from its k-point to the true top. The gap of 1.33 eV is HSE06's by our DFT code on r²SCAN's structure, plus the 0.09 eV by which relaxing widened it at the cell's k-point. These values leave out spin–orbit coupling, which hardly changes the ground state's gap.", "With r²SCAN+rVV10, VASP also relaxed the states that are stable or nearly so in a larger supercell, of 120 atoms whose images lie 14.4 Å apart, and corrected them likewise. That changed their energies by −0.04 eV at +1, +0.04 eV at 0 and −0.01 eV at −1. HSE06 wasn't run in that cell, and its energies at those charges are given the same changes.", "As the Fermi level rises through the gap, the defect's charge goes from +1 to −1. (+1/−1) lies 1.00 eV above the valence-band top and 0.33 eV below the conduction-band bottom. It takes more than one electron at once, but there the charge 0 lies 0.09 eV higher, so near that a negative U isn't shown.", "Counting from the valence-band top, the study from r²SCAN+rVV10's energies, in HSE06's gap of 1.24 eV on r²SCAN's structure, has (+1/0) at 0.92 eV; (0/−1) at 1.00 eV. That study's energy at a charge of 0 isn't plain r²SCAN's, whose self-interaction tends to spread a carrier. The trapped electron's energy is taken from its orbital, as calculated in the same structure without that carrier. Not all of that study's levels are settled.", "At a charge of +1, it has 3 Sn at 2.75 to 2.95 Å, where S had 3 Sn at 2.49 to 2.63 Å. At a charge of −1, it has 3 Sn at 2.91 to 2.95 Å and 2 S at 3.33 Å, where S had 3 Sn at 2.49 to 2.63 Å, and lies 0.5 Å off the site.", "The defect's own relaxation in HSE06 gained 0.03 eV at +1, 0.01 eV at 0 and 0.05 eV at −1. With self-interaction taken out, the study in r²SCAN traps an electron 0.32 eV from the conduction-band bottom, at a charge of 0. Methods can differ by half an eV or more on such a carrier, even on one structure.", "The following capture's numbers are only for information, and aren't settled, since one of its two states isn't counted as stable. At a charge of −1 the defect can capture a hole from the valence-band top, which frees 0.92 eV. The atoms then move, by 3.5 amu^½ Å in mass-weighted distance, and give 0.44 eV to phonons, so the emission peaks at 0.47 eV. Of that relaxation, 0.09 eV is the correction for the cell's size, mostly for the ions' polarisation beyond it. The motion and its forces are only those within the cell. By the forces that set off that motion, the phonons' mean energy is 26 meV, and so the Huang–Rhys factor is 17. That makes the band 0.25 eV wide at half its height in the cold, and 0.37 eV at 300 K. The two states' parabolas cross 0.13 eV up, which is the classical barrier to capture without light. Any error in HSE06's gap passes into these energies. This capture is at the level (0/−1), 0.92 eV above the valence-band top and 0.41 eV below the conduction-band bottom. That isn't among the levels above, since the state at a charge of 0 misses being stable by 0.09 eV where it comes nearest. In that state, with one unpaired electron and 38% of the atoms' spin on one Sn, it has 3 Sn at 2.87 to 2.93 Å and 2 S at 3.47 Å, where S had 3 Sn at 2.49 to 2.63 Å and 1 S at 3.67 Å, and lies 0.3 Å off the site.", "The levels on the other sites are only for information, and are from r²SCAN+rVV10's energies in the first supercell, counted from HSE06's valence-band top. On S2 it costs 0.05 eV more in mid-gap, and has (+1/0) at 0.95 eV; (0/−1) unsettled at 1.17 eV. On S1 it costs 0.23 eV more in mid-gap, and has (+1/0) at 0.84 eV; (0/−1) unsettled at 1.14 eV.", "The remaining notes are on the crystal's structure and ground state.", "At its size, the gap in r²SCAN+rVV10 is typically 20 to 40% too narrow, by our tests, and can be under half the real one."]}, "run_times": {"this_property": ["Our DFT code, r²SCAN single point, 2 runs (20 atoms): 13 s (20 k-points) and 23 s (84 k-points) on 4 vCPUs (AMD EPYC).", "Our DFT code, r²SCAN single point with band energies, 3 runs (20 atoms, 48 k-points): from 8 s (bands at 18 k-points) to 13 s (bands at 75 k-points) on 16 vCPUs (AMD EPYC), summing to 31 s.", "Our DFT code, r²SCAN single point with band energies, 2 runs (20 atoms): 23 s (48 k-points, bands at 5 k-points) and 55 s (42 k-points, bands at 4 k-points) on 4 vCPUs (AMD EPYC).", "Our DFT code, HSE06 single point with band energies (20 atoms, 32 k-points, bands at 6 k-points): 1.7 min on 32 vCPUs (AMD EPYC).", "Our DFT code, r²SCAN DFPT Γ-point phonons, permittivity and Born charges with their ground state (20 atoms, 48 k-points, further k-points of its own for the field's response): 94 s on 16 vCPUs (AMD EPYC).", "pydefect, finite-size charge corrections, 94 runs: 2 to 5 s each on 4 vCPUs, summing to 3.7 min.", "Its runs, timed or not, include those on the perfect crystal, and the semilocal search for the defect's structures."]}}